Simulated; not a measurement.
{"formula": "Zr8Al", "space_group": "I4/mmm", "property": "relaxed structure and formation energy", "method": {"name": "r²SCAN", "program": "dft", "known_error": "On alloys and other crystals with few anions or none in our tests, it missed measured formation enthalpies by 0.05 eV per atom and volumes by 1.5% on average. Its competing phases and elements may have used any of our builds. Put on one zero, their energies agreed within 0.13 meV per atom in nine of ten, but about one magnetic run in fifty ended in another state."}, "notes": ["A learned potential took the relaxation's first steps, and DFT finished it. No distortion of lower symmetry was looked for, except any that an order of spins or orbitals brings, so the crystal may be unstable against one.", "The hull is built from a list of measured and predicted phases of these elements, in the same method. Most of those were relaxed by a learned potential and then loosely by DFT, which in a few left the potential's cell as it was.", "In our tests the cohesive energies of 22 transition metals missed by 0.4 eV per atom on average, and a compound carries its elements' errors in proportion.", "The states at the Fermi level are averaged over about 0.1 eV.", "A label such as Zr1 counts that element's sites, in the structure's order.", "The formation energy is relative to ω-Zr (lower in r²SCAN than its usual form) and fcc Al.", "Our list of phases has no other structure of this formula, so none was compared."], "values": {"formation_energy_eV_per_atom": -0.09, "energy_above_hull_meV_per_atom": 47, "cohesive_energy_eV_per_atom": 5.55, "band_gap_eV": 0.0, "states_at_fermi_level_per_eV_per_atom": 0.92, "unenhanced_sommerfeld_coefficient_mJ_per_K2_per_mol_of_atoms": 2.16, "density_g_per_cm3": 6.25, "volume_Å3_per_atom": 22.35, "magnetic_order": "none", "dimensions_of_bonding": 3, "is_polar": false, "nearest_neighbours_Å": {"Zr–Al": 3.09, "Zr–Zr": 3.12}, "neighbours": {"Zr1": "2 Al at 3.09 Å and 10 Zr at 3.12 to 3.26 Å [cuboctahedron]", "Zr2": "11 Zr (4 at 3.13, 4 at 3.16 and 3 at 3.26 Å) and 1 Al at 3.19 Å [cuboctahedron]", "Al": "12 Zr (8 at 3.09 and 4 at 3.19 Å) [cuboctahedron]"}, "lowest_mixture_of_other_formulas": [{"formula": "Zr", "share_of_atoms": 0.556}, {"formula": "Zr3Al", "space_group": "Pm-3m", "share_of_atoms": 0.444, "formation_energy_eV_per_atom": -0.309, "structure_is_from": "the Materials Project"}], "energy_above_that_mixture_meV_per_atom": 47}, "structure": {"cell": {"a": 9.642, "c": 4.327}, "sites": [["Zr", "8h", 0.3383, 0.3383, 0], ["Zr", "8i", 0.3308, 0, 0], ["Al", "2a", 0, 0, 0]], "relaxed_in": "r²SCAN", "before_relaxation": {"source": "a calculated one from the Alexandria database", "space_group": "I4/mmm", "cell": {"a": 9.635, "c": 4.333}, "sites": [["Zr", "8h", 0.338, 0.338, 0], ["Zr", "8i", 0.331, 0, 0], ["Al", "2a", 0, 0, 0]]}}, "notes_on_the_results": {"notes": ["The relaxed crystal is itself among the listed phases, one from Alexandria.", "No lower state came from starting with parallel or opposed spins."]}, "run_times": {"relaxation_and_ground_state": ["The learned potential PET-MAD, first guess at the structure, which DFT may not use (9 atoms): 12 s on 4 vCPUs (AMD EPYC).", "r²SCAN single point, 12 runs: from 8 s (9 atoms, 160 k-points, light settings) to 27 s (18 atoms, 80 k-points, spin-polarised, light settings) on 4 vCPUs (AMD EPYC), summing to 3.6 min.", "r²SCAN single point, 6 runs (spin-polarised, light settings): from 8 s to 13 s (both of those: 9 atoms, 160 k-points) on 16 vCPUs (AMD EPYC), summing to 60 s.", "r²SCAN relaxation (9 atoms, 180 k-points, 6 steps): 23 s on 4 vCPUs (AMD EPYC).", "r²SCAN single point with band energies (9 atoms, 320 k-points, bands at 129 k-points): 13 s on 16 vCPUs (AMD EPYC).", "Together these used 36 vCPU-minutes."]}}